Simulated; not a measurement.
{"formula": "CuPdF4", "space_group": "P2_1/c", "property": "lattice thermal conductivity", "of": {"temperature_K": 300}, "method": {"name": "the phonons' Boltzmann equation with three-phonon, four-phonon and isotope scattering but none by spins, and wave-like tunnelling between branches, on forces from r²SCAN+rVV10", "program": "The DFT code, phono3py 4.13 and FourPhonon 1.3, with our own scripts for the force constants", "known_error": "In our test of r²SCAN+rVV10 near 300 K on 14 crystals of layers or chains, and none of molecules, it was typically a factor of 1.4 from the measured value, and mostly too high. None of those was a metal or a magnet, or held hydrogen."}, "notes": ["The crystal is taken as perfectly ordered, and any mixing of its elements on one kind of site, as in a solid solution, would usually lower the conductivity, and greatly if their masses differ widely.", "The conductivity is a mean over directions, for the perfect lattice as it is at 0 K, whether or not that survives to this temperature.", "The force constants were fitted to the forces in 118 randomly displaced supercells, with Born charges found by perturbation theory with PBEsol+U, on the crystal as relaxed in that, with a U of 7 eV on Cu.", "Across weak bonds the value is the least sure: in three layered crystals, other random supercells moved it by 11 to 24%, and the ratio of the best direction to the worst by up to 37%.", "The forces are those of the ferromagnetic state that was calculated, at 0 K. Heat that the spins carry is left out, and so is their scattering of phonons. That scattering would lower the lattice's part, above all where the spins are disordered. In our test at 300 K, MnF₂, MnO and MnTe, and NiO and Fe₂O₃ with a U, came out at 0.7 to 1.4 times their measured conductivities, but Cr₂O₃ at 3.4 times.", "The strongest bonds set the cubic forces' share, which says little of a loosely held atom.", "The carriers' medians are weighted by the heat that each mode carries, and that of the free path needn't be the product of the other two. These medians follow whichever modes still carry the heat, so more scattering can raise them.", "The carriers' speed along a direction is only its part that way, and the figures that name no direction are of the mean.", "Branches are counted from the lowest at each wavevector.", "The phonons' mesh has 693 wavevectors, and a listed mode's share of the heat is that of all its equivalent wavevectors together. The modes nearest Γ also stand for the longer waves that the mesh misses, so their shares, and those of the lowest frequencies, depend on the mesh. The four-phonon rates are sampled at random, so the lifetime and share of a mode that is scattered mostly that way can be far off.", "Tunnelling between branches is in the conductivity, and is left out of the shares of the heat and of the medians.", "An element's sites are numbered in the order in which the structure lists them.", "The heat capacity and the diffusivity too are the vibrations' alone.", "Wavevectors q are in the reciprocal axes of the conventional cell.", "The remaining notes are on the crystal's structure and ground state.", "Without a U, the gap in r²SCAN+rVV10 of a compound with moments on an open d shell can be several times too narrow.", "r²SCAN+rVV10 can choose the wrong magnetic order, or give one to a crystal that really has none."], "values": {"conductivity_W_per_m_K": 4.0, "conductivity_by_axis_W_per_m_K": {"a": 7.4, "b": 3.6, "c": 1.5}, "principal_conductivities_W_per_m_K": [0.96, 3.6, 7.4], "isotopically_pure_conductivity_W_per_m_K": 4.0, "conductivity_in_100_nm_grains_W_per_m_K": 3.5, "conductivity_by_axis_within_one_100_nm_grain_W_per_m_K": {"a": 6.6, "b": 3.2, "c": 1.2}, "frequency_below_which_heat_is_carried_in_100_nm_grains_cm-1": {"50%": 72, "90%": 299}, "percent_of_heat_by_the_lowest_three_branches_in_100_nm_grains": 48, "lattice_thermal_diffusivity_mm2_per_s": 1.4, "isochoric_heat_capacity_MJ_per_m3_K": 2.76, "heat_carriers": {"median_free_path_nm": 7.4, "median_speed_km_per_s": 2.2, "median_lifetime_ps": 3.3, "percent_of_heat_capacity_that_carries_half_the_heat": 4.5}, "heat_carriers_along_the_best_direction": {"median_speed_km_per_s": 2.0, "median_lifetime_ps": 3.1, "percent_of_heat_capacity_that_carries_half_the_heat": 3.5}, "heat_carriers_along_the_worst_direction": {"median_speed_km_per_s": 1.2, "median_lifetime_ps": 6.6, "percent_of_heat_capacity_that_carries_half_the_heat": 0.55}, "frequency_below_which_heat_is_carried_cm-1": {"50%": 65, "90%": 227}, "percent_of_heat_by_frequency_cm-1": {"0 to 50": 36, "50 to 100": 31, "100 to 150": 11, "150 to 200": 10, "200 to 250": 2, "250 to 300": 0, "300 to 350": 3, "350 to 400": 2, "over 400": 3}, "percent_of_heat_by_branch": {"1": 19, "2": 20, "3": 13, "4": 7, "5": 6, "6": 3, "7 to 36": 31}, "modes_that_carry_the_most_heat": [{"branch": 2, "at": "q = (1/9, 1/11, 0)", "equivalent_wavevectors": 4, "frequency_cm-1": 21, "speed_km_per_s": 2.4, "lifetime_ps": 34, "percent_of_heat": 1.4}, {"branch": 3, "at": "q = (0, 1/11, 0)", "equivalent_wavevectors": 2, "frequency_cm-1": 23, "speed_km_per_s": 3.3, "lifetime_ps": 27, "percent_of_heat": 1.2}, {"branch": 3, "at": "q = (1/9, 0, 0)", "equivalent_wavevectors": 2, "frequency_cm-1": 33, "speed_km_per_s": 4.7, "lifetime_ps": 12, "percent_of_heat": 1.1}, {"branch": 2, "at": "q = (1/9, 0, 0)", "equivalent_wavevectors": 2, "frequency_cm-1": 22, "speed_km_per_s": 3.3, "lifetime_ps": 21, "percent_of_heat": 1.0}, {"branch": 2, "at": "q = (0, 1/11, 1/7)", "equivalent_wavevectors": 4, "frequency_cm-1": 24, "speed_km_per_s": 2.9, "lifetime_ps": 16, "percent_of_heat": 0.9}, {"branch": 3, "at": "q = (1/9, 1/11, 0)", "equivalent_wavevectors": 4, "frequency_cm-1": 46, "speed_km_per_s": 4.6, "lifetime_ps": 5.4, "percent_of_heat": 0.8}, {"branch": 3, "at": "q = (1/9, 0, −1/7)", "equivalent_wavevectors": 2, "frequency_cm-1": 35, "speed_km_per_s": 4.4, "lifetime_ps": 10, "percent_of_heat": 0.8}, {"branch": 3, "at": "q = (0, 1/11, 1/7)", "equivalent_wavevectors": 4, "frequency_cm-1": 35, "speed_km_per_s": 3.4, "lifetime_ps": 9.1, "percent_of_heat": 0.7}], "heat_capacity_weighted_anharmonic_linewidth_percent_of_frequency": 3.3, "cubic_forces_at_classical_thermal_displacements_percent_of_harmonic": 20, "four_phonon_percent_of_heat_carrying_phonons_scattering": 16, "tunnelling_percent_of_conductivity": 10}, "structure": {"cell": {"a": 5.298, "b": 4.357, "c": 6.823, "beta": 105.29}, "sites": [["Cu", "2a", 0, 0, 0], ["Pd", "2d", 0.5, 0, 0.5], ["F", "4e", 0.1438, 0.1762, 0.3725], ["F", "4e", 0.3378, 0.6555, 0.608]], "relaxed_in": "r²SCAN+rVV10", "starting_structure": "a calculated one from the Open Quantum Materials Database"}, "ground_state": {"method": "r²SCAN+rVV10", "program": "dft", "energy_above_hull_meV_per_atom": 67, "magnetic_order": "ferromagnetic"}, "notes_on_the_results": {"notes": ["The direction of the lowest principal value lies 1° from the normal to a and b.", "The conductivity would be 19% higher without four-phonon scattering, and 4% lower in the relaxation-time approximation.", "Our own correction for the longest sound waves, which phono3py's mesh samples poorly, gives 6% of the conductivity.", "The grains' walls are taken to scatter every phonon. The conductivity in grains includes 0.41 W/(m K) of tunnelling, which was calculated again with the walls' scattering added to the modes' widths. The values by axis within one grain include tunnelling.", "Tunnelling isn't calculated again for the mean values without four-phonon scattering and with one isotope of each element, but is held at 0.41 W/(m K).", "By the fitted force constants, the lowest optical mode at Γ is 43 cm⁻¹, moving the atoms mostly along a, with 46% of its kinetic energy on Pd, 30% on F (16% on F2 and 14% on F1) and 25% on Cu; and the lowest mode of the waves that double the cell, at q = (0, 0, 1/2), is 29 cm⁻¹, moving the atoms mostly along a, with 44% of its kinetic energy on Pd, 31% on F (16% on F2 and 15% on F1) and 25% on Cu. Under 40 cm⁻¹ the fit can be off by tens of cm⁻¹, and can hide a weak instability. A mode can be low because its atoms are heavy, so these shares needn't show which atom is held most loosely.", "A separate calculation of its harmonic spectrum, by frozen waves, found no imaginary mode at its own wavevectors."]}, "run_times": {"this_property": ["Drawing of randomly displaced supercells: 2 s on 4 vCPUs (AMD EPYC).", "r²SCAN+rVV10 single point, 122 runs (spin-polarised): from 19 s (36 atoms, 12 k-points) to 2.4 min (60 atoms, 3×3×3 k-mesh) on 16 vCPUs (AMD EPYC), summing to 1.7 h.", "PBEsol+U single point, 4 runs (12 atoms, spin-polarised): from 7 s (36 k-points, light settings) to 12 s (60 k-points) on 4 vCPUs (AMD EPYC), summing to 35 s.", "PBEsol+U single point (12 atoms, 288 k-points, spin-polarised): 12 s on 16 vCPUs (AMD EPYC).", "PBEsol+U search for the lowest filling of the orbitals, 2 runs (12 atoms, 18 k-points, spin-polarised, light settings): 6 to 18 s each on 4 vCPUs (AMD EPYC).", "PBEsol+U relaxation, 2 runs (12 atoms, spin-polarised): 16 s (120 k-points, 8 steps) and 16 s (240 k-points, 2 steps) on 16 vCPUs (AMD EPYC).", "PBEsol+U single point with band energies, 2 runs (12 atoms, 240 k-points, spin-polarised): 11 s (bands at 16 k-points) and 20 s (bands at 230 k-points) on 16 vCPUs (AMD EPYC).", "PBEsol+U DFPT permittivity and Born charges with their ground state (12 atoms, 240 k-points, further k-points of its own for the field's response, spin-polarised): 95 s on 16 vCPUs (AMD EPYC).", "phono3py and FourPhonon, phonon Boltzmann transport with three-phonon scattering and randomly sampled four-phonon processes, after a fit of force constants to given forces (12 atoms, 693 three-phonon q-points): 7.0 min on 16 vCPUs (AMD EPYC).", "Together these used 30 vCPU-hours."]}}